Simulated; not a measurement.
{"formula": "Ba5Nb2O9(O2)", "space_group": "C2/c", "property": "electric field gradients and quadrupole couplings", "method": {"name": "r²SCAN", "program": "dft", "known_error": "In our tests on 74 crystals, 83 quadrupole couplings of various elements lay typically 10% from the measured ones, and within 25% four times in five, though small ones can be far off."}, "notes": ["The gradients are for atoms at rest. Vzz is the tensor's principal value of largest size. A coupling is the size of eQVzz/h, for the isotope's tabulated quadrupole moment Q (Stone, IAEA, INDC(NDS)-0833, 2021). A site's number counts its element's sites in the structure's order.", "The remaining notes are on the crystal's structure and ground state.", "In a wide-gap oxide of Ti, V, Nb, Ta, Mo or W, the gap in r²SCAN is typically 0 to 15% below the measured edge of absorption, by our tests."], "caution": "Some of these results are doubtful; see the notes after them.", "structure": {"cell": {"a": 6.077, "b": 10.46, "c": 18.371, "beta": 91.43}, "sites": [["Ba", "4e", 0, 0.163, 0.25], ["Ba", "8f", 0.0027, 0.4992, 0.3608], ["Ba", "8f", 0.0112, 0.1641, 0.4774], ["Nb", "8f", 0.0063, 0.1672, 0.6699], ["O", "4e", 0, 0.6853, 0.25], ["O", "8f", 0.027, 0.0064, 0.6235], ["O", "8f", 0.1056, 0.4635, 0.5009], ["O", "8f", 0.208, 0.2436, 0.8928], ["O", "8f", 0.2201, 0.0964, 0.7572], ["O", "8f", 0.2413, 0.2563, 0.3722]], "relaxed_in": "r²SCAN", "starting_structure": "a calculated one from the Alexandria database"}, "values": {"sites": {"Ba1": {"Vzz_1e21_V_per_m2": 7.23, "asymmetry": 0.78, "isotope": "137Ba", "quadrupole_coupling_size_MHz": 41.2, "highest_NQR_line_MHz": 22.6}, "Ba2": {"Vzz_1e21_V_per_m2": -12.0, "asymmetry": 0.32, "isotope": "137Ba", "quadrupole_coupling_size_MHz": 68.7, "highest_NQR_line_MHz": 35.0}, "Ba3": {"Vzz_1e21_V_per_m2": -16.5, "asymmetry": 0.68, "isotope": "137Ba", "quadrupole_coupling_size_MHz": 94.0, "highest_NQR_line_MHz": 50.5}, "Nb": {"Vzz_1e21_V_per_m2": -2.77, "asymmetry": 0.57, "Vzz_axis": "towards a neighbouring O", "isotope": "93Nb", "quadrupole_coupling_size_MHz": 21.4, "highest_NQR_line_MHz": 3.47}, "O1": {"Vzz_1e21_V_per_m2": -1.63, "asymmetry": 0.98, "isotope": "17O", "quadrupole_coupling_size_MHz": 1.01, "highest_NQR_line_MHz": 0.268}, "O2": {"Vzz_1e21_V_per_m2": -1.88, "asymmetry": 0.22, "isotope": "17O", "quadrupole_coupling_size_MHz": 1.16, "highest_NQR_line_MHz": 0.346}, "O3": {"Vzz_1e21_V_per_m2": 29.5, "asymmetry": 0.02, "isotope": "17O", "quadrupole_coupling_size_MHz": 18.2, "highest_NQR_line_MHz": 5.47}, "O4": {"Vzz_1e21_V_per_m2": -2.27, "asymmetry": 0.21, "isotope": "17O", "quadrupole_coupling_size_MHz": 1.4, "highest_NQR_line_MHz": 0.417}, "O5": {"Vzz_1e21_V_per_m2": 1.7, "asymmetry": 0.66, "isotope": "17O", "quadrupole_coupling_size_MHz": 1.05, "highest_NQR_line_MHz": 0.295}, "O6": {"Vzz_1e21_V_per_m2": -1.97, "asymmetry": 0.17, "isotope": "17O", "quadrupole_coupling_size_MHz": 1.22, "highest_NQR_line_MHz": 0.364}}}, "ground_state": {"method": "r²SCAN", "program": "dft", "energy_above_hull_meV_per_atom": 0, "magnetic_order": "none"}, "notes_on_the_results": {"notes": ["By Löwdin's projections, Nb's d orbitals hold 3.13 electrons, and dxy + dx²−y² − (dxz + dyz)/2 − dz² is −0.01, with z along the axis of Vzz. These counts move charge from anions to cations, so they compare only between sites with like neighbours, and to about 0.03 electron. A positive imbalance makes Vzz more positive, but uneven p orbitals, which aren't counted, often outweigh it.", "Where the asymmetry is near 1, Vzz's sign and axis say little."]}, "run_times": {"this_property": ["r²SCAN single point with electric field gradients (36 atoms, 64 k-points): 11 s on 16 vCPUs (AMD EPYC).", "r²SCAN single point (36 atoms, 64 k-points): 24 s on 16 vCPUs (AMD EPYC).", "Together these used 9.3 vCPU-minutes."]}}